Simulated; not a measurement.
{"formula": "CH3Br", "space_group": "Cmc2_1", "property": "refractive index and optical absorption", "method": {"name": "r²SCAN+rVV10 by independent particles, moved to HSE06's gap, without excitons, local fields, phonons or spin–orbit coupling", "program": "dft", "known_error": "In our tests on three crystals of molecules or rare-gas atoms the refractive index was 6 to 9% too high, partly because their relaxed cells are denser than the measured ones."}, "notes": ["Local fields, which are strong in a molecule or a molecular ion, would lower the index most along its bonds, and can halve the birefringence.", "The onsets rest on HSE06's gap, which is too narrow in such crystals, and leave out excitons, which lower a real edge and so take back much of that error, or reverse it. In our two tests, that gap lay 0.3 and 0.4 eV above the measured edge of absorption.", "Coordinates of k are in the reciprocal axes of the conventional cell.", "The remaining notes are on the crystal's structure and ground state.", "In a crystal of molecules, the gap in r²SCAN+rVV10 was typically 35 to 45% narrower than by G₀W₀ in our tests."], "caution": "Some of these results are doubtful; see the notes after them.", "values": {"refractive_index_at_long_wavelengths": 1.67, "electronic_permittivity": 2.77, "refractive_index_at_589_nm": 1.69, "refractive_index_at_589_nm_by_polarisation": {"along a": 1.6, "along b": 1.72, "along c": 1.73}, "birefringence_at_long_wavelengths": 0.117, "birefringence_at_589_nm": 0.125, "abbe_number": 47, "onset_of_direct_absorption_at_1_per_μm_eV": 6.06, "onset_above_band_gap_eV": 0.11, "onset_of_direct_absorption_at_10_per_μm_eV": 6.52, "direct_absorption_at_589_nm_per_μm": 0, "efficiency_of_an_ideal_solar_cell_0.5_μm_thick_by_direct_absorption_percent": 0.0}, "structure": {"cell": {"a": 6.455, "b": 5.179, "c": 7.584}, "sites": [["C", "4a", 0, 0.1141, 0], ["H", "4a", 0, 0.0712, 0.4333], ["H", "8b", 0.1397, 0.1416, 0.0775], ["Br", "4a", 0, 0.3806, 0.817]], "relaxed_in": "r²SCAN+rVV10", "starting_structure": "a calculated one from the Materials Project"}, "ground_state": {"method": "r²SCAN+rVV10", "program": "dft", "energy_above_hull_meV_per_atom": 44, "magnetic_order": "none"}, "notes_on_the_results": {"notes": ["Every transition is moved up by 0.97 eV, which makes the least direct gap 6.03 eV, as in HSE06. The band gap in HSE06 is 5.95 eV, and without phonons nothing is absorbed between the two.", "The transition across r²SCAN+rVV10's least direct gap, at a point near k = (0.03, 0.39, 0), is weak: its Kane energy 2|p|²/m is 0.46 eV, as a mean over polarisations (0.02 along a, 0.04 along b and 1.3 along c). The first transition at that point whose mean Kane energy is 1 eV or more lies 2.94 eV higher.", "Some polarisation reaches 1 per μm at 6.03 eV, and at 6.20 eV all of them do, a spread of 0.17 eV. By axis, it is first reached at 6.07 eV along a, 6.20 eV along b and 6.03 eV along c.", "Up to 13 eV, the mean ε₂, smoothed by 0.1 eV, has peaks of 1.8 at 7.0 eV, 8.9 at 9.7 eV and 9.1 at 10.1 eV.", "Spin–orbit coupling, which is left out, narrows the band gap by 0.09 eV, and may move the onsets by as much."]}, "run_times": {"this_property": ["HSE06 single point with band energies (10 atoms, 63 k-points, bands at 9 k-points): 10 s on 16 vCPUs (AMD EPYC).", "r²SCAN+rVV10 single point with independent-particle optics (10 atoms, 144 k-points, 72-point k-mesh for the optics, 43 bands, k·p interpolation between the k-points): 18 s on 4 vCPUs (AMD EPYC).", "r²SCAN+rVV10 single point with independent-particle optics (10 atoms, 144 k-points, 1 k-point for the optics, 19 empty bands): 9 s on 4 vCPUs (AMD EPYC).", "Together these used 4.5 vCPU-minutes."]}}